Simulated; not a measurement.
{"formula": "Cs2NaTlF6", "space_group": "Fm-3m", "property": "Seebeck coefficient against doping and temperature", "of": {"carriers": "electrons"}, "method": {"name": "Boltzmann equation at a constant relaxation time, on HSE06's bands with spin–orbit coupling, as our own script fitted them to its levels and r²SCAN's", "program": "The DFT code and BoltzTraP2 26.3.1", "known_error": "In our only tests with gaps over 1 eV in r²SCAN, on three oxides and TiCoSb, whose gaps reach 2.2 eV, it fell short of all 14 measured coefficients, typically by a third."}, "notes": ["BoltzTraP2 interpolated the bands from 38 k-points that symmetry leaves distinct, and misses further points near the edges by about 2 meV.", "Each mass is that of one parabolic band with as many electrons and the same conductivity or Seebeck coefficient.", "While one sign of carrier conducts, the coefficient depends on how the relaxation time changes with energy, and not on its length. The second set of values has scattering in proportion to the density of states, which in doped crystals missed measurements by more, nearly always falling short, and sometimes had the wrong sign.", "The highest power factor is sought among the dopings of 10¹⁷ to 10²¹ per cm³ that give the coefficient the carriers' own sign, and leave the Fermi level within 0.5 eV of the gap.", "Doping only moves the Fermi level in the static crystal's bands, which is crude at 10²¹ per cm³. Phonon drag and polarons are left out, and whether the crystal can be so doped or so heated isn't calculated.", "The remaining notes are on the crystal's structure and ground state.", "The gap of a halide in r²SCAN is typically 25 to 35% too narrow, by our tests."], "structure": {"cell": {"a": 8.99}, "sites": [["Cs", "8c", 0.25, 0.25, 0.25], ["Na", "4a", 0, 0, 0], ["Tl", "4b", 0.5, 0.5, 0.5], ["F", "24e", 0.2576, 0, 0]], "relaxed_in": "r²SCAN", "starting_structure": "a calculated one from the Materials Project"}, "values": {"net_doping_per_cm3": [1e+18, 1e+19, 1e+20, 1e+21], "seebeck_coefficient_microvolt_per_K": {"300 K": [-454, -260, -97, -23], "600 K": [-546, -349, -166, -46], "900 K": [-600, -403, -212, -65]}, "seebeck_coefficient_with_scattering_by_density_of_states_microvolt_per_K": {"300 K": [-402, -212, -63, 0], "600 K": [-491, -295, -117, -3], "900 K": [-542, -345, -156, -10]}, "conductivity_over_relaxation_time_1e18_per_ohm_m_s": {"300 K": [0.037, 0.36, 3.4, 24], "600 K": [0.034, 0.34, 3.2, 23], "900 K": [0.031, 0.31, 3.0, 21]}, "fermi_level_above_the_conduction_band_bottom_eV": {"300 K": [-0.07, -0.01, 0.1, 0.4], "600 K": [-0.2, -0.08, 0.07, 0.39], "900 K": [-0.35, -0.17, 0.03, 0.37]}, "conductivity_mass_in_electron_masses": {"300 K": [0.77, 0.78, 0.82, 1.2], "600 K": [0.83, 0.83, 0.87, 1.2], "900 K": [0.9, 0.91, 0.94, 1.3]}, "seebeck_mass_in_electron_masses": {"300 K": [0.74, 0.74, 0.75, 0.78], "600 K": [0.75, 0.75, 0.76, 0.77], "900 K": [0.76, 0.76, 0.77, 0.74]}, "highest_power_factor_over_relaxation_time_1e10_W_per_m_K2_s": {"300 K": 3.4, "600 K": 9.0, "900 K": 15}, "doping_at_that_power_factor_per_cm3": {"300 K": 5e+19, "600 K": 1e+20, "900 K": 2e+20}, "seebeck_coefficient_at_that_power_factor_microvolt_per_K": {"300 K": -136, "600 K": -142, "900 K": -153}, "gap_of_these_bands_eV": 5.64}, "ground_state": {"method": "r²SCAN", "program": "dft", "energy_above_hull_meV_per_atom": 0, "magnetic_order": "none"}, "notes_on_the_results": {"notes": ["The bands are r²SCAN's, corrected by a fit to HSE06's own levels at 36 k-points. Near the edges the fit misses a point that is left out of it by about 4 meV, on average.", "The bands have a gap of 5.64 eV, against a gap of 4.37 eV in r²SCAN with spin–orbit coupling.", "Within 0.3 eV of their bottom, the conduction bands have minima at Γ (one valley)."]}, "run_times": {"this_property": ["r²SCAN+SOC single point with band energies, 2 runs (10 atoms, 4×4×4 k-mesh): 6 s (bands at 16 k-points) and 11 s (bands at 48 k-points) on 16 vCPUs (AMD EPYC).", "r²SCAN+SOC single point with band energies, 2 runs (10 atoms, 4×4×4 k-mesh): 10 s (bands at 2 k-points) and 12 s (bands at 4 k-points) on 4 vCPUs (AMD EPYC).", "Gaussian-process model of a hybrid's correction to the bands, 3 runs: 1 s each on 4 vCPUs, summing to 3 s.", "HSE06+SOC single point with band energies, 2 runs (10 atoms, 3×3×3 k-mesh, light settings): 37 s (bands at 10 k-points) and 48 s (bands at 22 k-points) on 16 vCPUs (AMD EPYC).", "BoltzTraP2, band interpolation and Boltzmann transport (10 atoms, 15 bands, 38 irreducible k-points): 7 s on 4 vCPUs (Intel Xeon).", "BoltzTraP2, band interpolation and search for valleys (10 atoms, 15 bands, 38 irreducible k-points): 3 s on 4 vCPUs (AMD EPYC).", "Together these used 30 vCPU-minutes."]}}